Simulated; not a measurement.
{"formula": "Ba2Al2O5", "space_group": "Imma", "property": "relaxed structure and formation energy", "method": {"name": "r²SCAN", "program": "dft", "known_error": "On oxides and halides in our tests, it missed measured formation enthalpies by 0.07 eV per atom and volumes by 1% on average. Its competing phases and elements may have used any of our builds. Put on one zero, their energies agreed within 0.13 meV per atom in nine of ten, but about one magnetic run in fifty ended in another state."}, "notes": ["The hull is built from a list of measured and predicted phases of these elements, in the same method. Most of those were relaxed by a learned potential and then loosely by DFT, which in a few left the potential's cell as it was.", "A label such as Al1 counts that element's sites, in the structure's order.", "The formation energy is relative to bcc Ba, fcc Al and O₂ molecules.", "Our list of phases has no other structure of this formula, so none was compared.", "The gap in r²SCAN is typically 20 to 30% too narrow, by our tests."], "structure": {"cell": {"a": 5.687, "b": 14.811, "c": 5.812}, "sites": [["Ba", "8h", 0, 0.1184, 0.5072], ["Al", "4a", 0, 0, 0], ["Al", "4e", 0, 0.25, 0.0748], ["O", "4c", 0.25, 0.25, 0.25], ["O", "8g", 0.25, 0.0063, 0.25], ["O", "8h", 0, 0.1399, 0.9576]], "relaxed_in": "r²SCAN", "before_relaxation": {"source": "a guess, made by putting other elements into a known structure and scaling its cell", "space_group": "Ima2", "cell": {"a": 15.813, "b": 5.786, "c": 5.645}, "sites": [["Ba", "8c", 0.1092, 0.0147, 0], ["Al", "4a", 0, 0, 0.4952], ["Al", "4b", 0.25, 0.5633, 0.026], ["O", "4b", 0.25, 0.6337, 0.3677], ["O", "8c", 0.0077, 0.7458, 0.2489], ["O", "8c", 0.1371, 0.0512, 0.474]]}}, "values": {"formation_energy_eV_per_atom": -3.083, "energy_above_hull_meV_per_atom": 141, "cohesive_energy_eV_per_atom": 5.91, "band_gap_eV": 3.22, "gap_is_direct": true, "least_direct_gap_eV": 3.22, "density_g_per_cm3": 5.54, "volume_Å3_per_atom": 13.6, "magnetic_order": "none", "dimensions_of_bonding": 3, "is_polar": false, "nearest_neighbours_Å": {"Al–O": 1.75, "Ba–O": 2.64}, "neighbours": {"Ba": "9 O at 2.64 to 2.87 Å [1 more O at 3.21 Å]", "Al1": "6 O (4 at 2.04 and 2 at 2.09 Å) [AlO₆ octahedron]", "Al2": "4 O (2 at 1.75 and 2 at 1.77 Å) [AlO₄, with angles of 103, 109 and 135°]", "O1": "2 Al at 1.75 Å (180° apart) and 4 Ba at 2.84 Å", "O2": "2 Al at 2.04 Å (175° apart) and 4 Ba (2 at 2.65 and 2 at 2.73 Å)", "O3": "2 Al at 1.77 and 2.09 Å (151° apart) and 3 Ba (1 at 2.64 and 2 at 2.87 Å)"}, "shortest_distances_of_other_pairs_Å": {"Ba–Al": 3.18, "Al–Al": 3.5, "Ba–Ba": 3.51}, "lowest_mixture_of_other_formulas": [{"formula": "Ba3Al4O9", "space_group": "P-1", "share_of_atoms": 0.711, "formation_energy_eV_per_atom": -3.273, "structure_is_by_analogy": true}, {"formula": "Ba4Al2O7", "space_group": "Cmce", "share_of_atoms": 0.289, "formation_energy_eV_per_atom": -3.105, "structure_is_from": "the Materials Project"}], "energy_above_that_mixture_meV_per_atom": 141}, "notes_on_the_results": {"notes": ["DFT reaches this structure both by itself and after a learned potential has taken the relaxation's first steps. No distortion of lower symmetry was looked for, except any that an order of spins or orbitals brings, so the crystal may be unstable against one.", "The crystal's relaxation began in space group Ima2 with 18 atoms in the primitive cell, and ended within 0.03 Å of the higher symmetry of space group Imma.", "Through its 9 O, Ba shares faces with 3 Ba and 3 Al, edges with 3 Ba and 4 Al, and corners with 8 Ba and 1 Al. Through its 6 O, Al1 shares faces with 6 Ba, edges with 2 Ba, and corners with 6 Al (Al–O–Al 151 to 175°). Through its 4 O, Al2 shares edges with 6 Ba, and corners with 2 Ba and 4 Al (Al–O–Al 151 to 180°).", "The relaxed crystal is itself among the listed phases, one built by analogy with a form of Ba₂In₂O₅.", "No moments survive from a start with parallel spins.", "The band gap is direct, at Γ."]}, "run_times": {"relaxation_and_ground_state": ["The learned potential PET-MAD, first guess at the structure, which DFT may not use (18 atoms): 14 s on 4 vCPUs (AMD EPYC).", "r²SCAN single point, 3 runs (18 atoms): from 13 s (147 k-points) to 19 s (32 k-points, spin-polarised) on 4 vCPUs (AMD EPYC), summing to 49 s.", "r²SCAN relaxation, 3 runs (18 atoms): from 9 s (32 k-points, 2 steps) to 19 s (32 k-points, 7 steps) on 4 vCPUs (AMD EPYC), summing to 44 s.", "r²SCAN single point with band energies (18 atoms, 36 k-points, bands at 60 k-points): 7 s on 16 vCPUs (AMD EPYC).", "r²SCAN single point with band energies (18 atoms, 36 k-points, bands at 4 k-points): 7 s on 4 vCPUs (AMD EPYC).", "Together these used 9.5 vCPU-minutes."]}}